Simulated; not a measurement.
{"material": "an amorphous solid of 57.5% SiO₂, 18.3% CaO, 9.9% MgO, 11.0% Na₂O, 3.3% Li₂O by moles", "nominal_atomic_percent": {"Ca": 6.72, "Li": 2.4, "Mg": 3.66, "Na": 8.09, "O": 57.96, "Si": 21.17}, "how_its_cells_were_made": "The learned potential PET-MAD-S 1.6 cooled 6 melts of about 100 atoms (starting temperature 3900 to 4200 K) at 110 to 120 K/ps, with its pressure corrected to DFT's, to 45% of their starting temperature, and then to 300 K in a few ps. VASP, in r²SCAN+rVV10 without spin, then relaxed each glass's atoms and volume at 0 K. Springs kept the hot anions from pairing. So fast a quench leaves more disorder than a real glass has, and the composition may really crystallise or unmix.", "cell": "Number 1 of 6. One cell's values scatter about the glass's.", "atoms_in_the_cell": {"Ca": 7, "Li": 2, "Mg": 4, "Na": 8, "O": 58, "Si": 21}, "structure": {"method": "A learned potential's quench, last relaxed in r²SCAN+rVV10 by our DFT code.", "cubic_cell_side_angstrom": 11.186, "positions_angstrom": {"Ca": [[4.48, 0.4, 8.78], [10.4, 6.41, 2.78], [10.81, 1.09, 10.86], [10.43, 10.79, 7.28], [6.14, 3.34, 7.84], [5.51, 6.48, 10.77], [9.21, 2.76, 5.99]], "Li": [[7.64, 1.68, 2.87], [1.11, 8.93, 1.52]], "Mg": [[2.25, 6.07, 7.65], [4.98, 1.86, 2.88], [3.01, 10.59, 4.01], [2.44, 6.81, 10.65]], "Na": [[2.07, 3.67, 3.46], [6.91, 9.79, 6.82], [3.88, 6.62, 5.24], [5.92, 3.32, 0.67], [1.29, 2.87, 7.82], [10.06, 4.51, 8.68], [8.45, 5.43, 11.11], [1.8, 8.63, 5.96]], "O": [[8.59, 8.62, 5.26], [6.72, 5.44, 1.34], [7.29, 6.63, 9.54], [8.33, 0.37, 7.28], [3.47, 7.58, 7.31], [8.26, 9.13, 9.21], [6.46, 2.99, 3.32], [1.7, 10.17, 10.98], [6.2, 1.04, 1.54], [3.9, 7.9, 9.93], [8.5, 2.77, 8.33], [2.46, 10.39, 2.18], [10.95, 3.25, 10.36], [8.29, 9.79, 2.88], [3.69, 8.74, 4.08], [5.29, 7.33, 2.38], [9.23, 9.72, 0.42], [0.7, 1.61, 3.67], [4.53, 3.53, 5.0], [3.76, 2.85, 1.83], [10.65, 8.68, 2.46], [1.11, 6.55, 9.13], [2.27, 2.34, 5.59], [6.27, 8.87, 4.28], [1.61, 6.09, 5.83], [9.2, 1.79, 3.83], [3.13, 4.5, 8.34], [0.82, 7.56, 0.24], [0.25, 4.79, 3.94], [8.81, 7.27, 7.43], [10.86, 8.77, 6.55], [5.17, 9.55, 8.16], [5.99, 5.49, 4.04], [10.87, 4.35, 6.6], [3.26, 2.82, 10.35], [8.71, 0.44, 9.92], [9.78, 7.01, 9.87], [5.44, 4.28, 9.73], [7.87, 7.14, 3.09], [10.34, 0.13, 2.05], [0.69, 0.36, 8.96], [4.19, 0.97, 4.41], [0.15, 9.03, 9.3], [4.47, 1.81, 7.03], [7.08, 3.78, 5.83], [6.66, 10.17, 11.07], [10.27, 5.13, 1.03], [3.51, 5.32, 10.97], [10.19, 6.55, 5.24], [11.07, 1.46, 6.25], [10.49, 2.53, 1.58], [6.43, 1.33, 9.01], [5.21, 9.89, 2.13], [1.9, 1.33, 0.67], [2.66, 9.81, 8.53], [1.65, 10.91, 5.32], [4.17, 11.16, 0.15], [1.49, 3.87, 1.08]], "Si": [[8.17, 10.16, 10.46], [3.91, 8.61, 8.46], [3.9, 2.09, 5.58], [0.14, 7.52, 9.97], [9.68, 9.82, 2.0], [5.02, 8.72, 3.22], [6.5, 6.24, 2.68], [2.63, 11.06, 0.78], [11.07, 3.81, 0.67], [6.11, 3.91, 4.57], [2.65, 2.81, 0.69], [7.81, 8.6, 3.87], [3.82, 4.28, 9.76], [8.47, 7.51, 8.99], [1.08, 1.22, 5.24], [0.21, 5.34, 5.45], [9.71, 7.79, 6.16], [7.97, 1.26, 8.58], [5.63, 10.88, 0.92], [1.33, 10.15, 9.38], [10.45, 1.57, 2.89]]}}, "density": {"method": "The volume that VASP's r²SCAN+rVV10 gave after the learned potential's quench.", "known_error": "It was 4% from the measured density (root mean square) in 45 oxide glasses and dense films.", "g_per_cm3": 2.48}, "thermal_conductivity": {"method": "Calculated by the harmonic theory of Allen and Feldman, in r²SCAN+rVV10 without spin, by our plane-wave PAW DFT code. That relaxed the cell's atoms again at its volume, to 0.003 eV/Å, and found its force constants by perturbation theory, at 500 eV and Γ. They were interpolated to 4×4×4 wavevectors, with the long-ranged forces of the Born charges. A mode's diffusivity sums its couplings to the others by the heat flux, and we gave that sum's delta function a Gaussian's standard deviation of 1.3 meV, which is four spacings of the lower half of the modes. The modes have Bose–Einstein statistics, and the structure is frozen at every temperature. Anharmonicity, the long free paths of sound waves, any electrons' heat and a film's interfaces are left out.", "known_error": "It usually reads low, and it failed its check on films. For about 55 bulk oxide glasses at room temperature, it gave a median 0.8 of the measured value, and 0.65 to 1.1 for eight in ten. About a quarter of those were measured as diffusivities, which we multiplied by our own heat capacities. For 19 oxide and nitride films the median was 0.8 too, but that range was 0.5 to 1.6, and it predicted the changes between one laboratory's films no better than assuming none. In–Zn and In–Ga–Zn oxides read 0.45 to 0.75, and no oxide of Hf or Zr could be checked. Other temperatures are nearly unchecked, and the cold values can be much lower still, as Si₃N₄'s was at 100 K.", "at_300_k_w_per_m_k": 0.785, "along_x_y_and_z_at_300_k_w_per_m_k": [0.81, 0.772, 0.773], "by_temperature_w_per_m_k": {"100 K": 0.434, "150 K": 0.578, "200 K": 0.672, "250 K": 0.737, "300 K": 0.785, "400 K": 0.848, "500 K": 0.888, "600 K": 0.913}}, "dielectric_response": {"method": "Perturbation theory in r²SCAN+rVV10 by our DFT code, on a shifted 2×2×2 mesh, with the ions' part from the harmonic modes at Γ. One soft mode can dominate that part in a cell.", "known_error": "These weren't themselves checked against measurements. In 356 oxide cells both constants were a median 2% above those of a method in VASP, whose static constant erred by about 25% against measured oxides. That one was 1.6 to 1.8 times too high for five of nine films with much La or Zr, and only 0.4 to 0.6 of the four highest measured constants, those of Nb₂O₅, SrTa₂O₆, LaLuO₃ and a bismuth borate.", "electronic_dielectric_constant": 2.38, "static_dielectric_constant": 7.05, "mean_born_charges_e": {"Ca": 2.28, "Li": 1.03, "Mg": 1.83, "Na": 1.1, "O": -1.67, "Si": 2.98}}, "run_times": ["r²SCAN+rVV10 relaxation, perturbation theory with a field and Allen–Feldman sums in our DFT code (100 atoms): 530 s on 16 vCPUs (AMD EPYC)."]}